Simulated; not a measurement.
{"property": "capture of carriers at a defect's level", "host": "β-Si₃N₄", "formula": "Si3N4", "space_group": "P6_3/m", "defect": "C on a site of N next to a vacancy of N", "symbol": "C_N–v_N", "level": "(+2/+1)", "lies_on": "site 1 of N's 2 kinds (3 Si at a mean 1.73 Å in the crystal) and site 2 of N's 2 kinds (3 Si at a mean 1.74 Å in the crystal)", "method": "Every value is calculated by DFT, and not measured, in our plane-wave PAW DFT code. Each is under its method's name: the screened hybrid HSE06; DD-r²SCAN, which is r²SCAN with a share of 1/ε∞ = 0.248 of unscreened exact exchange; the middle-range hybrid HISS; or plain r²SCAN, whose gap is too narrow. The cell has 168 sites, on r²SCAN's lattice, with one mean-value k-point and smooth cutoffs centred on 480 eV (HSE06 and HISS) and 510 eV (DD-r²SCAN and r²SCAN). Each charge's start came from a search of many sites, shapes and spins in r²SCAN and HSE06, on an earlier build. HSE06 relaxed those starts. To find two states that a downhill path joins, one charge's structure is then given the other charge and relaxed. Each method relaxed both states at those spins, and followed each along the line through the minima, with closed shells kept unpolarised. Lower electronic states were searched for at both minima's structures, and not at the other points. The points take a looser SCF tolerance than the default, which moved a test's energy by under 0.2 meV. Where the carrier leaves its orbital on the defect, the difference of the two curves is extended as a straight line. Levels have Kumagai and Oba's correction (Phys. Rev. B 89, 195205), and count from that method's own band edges. The ions beyond the cell are added, as a second vibration that a point charge displaces, to the relaxation energies, Huang–Rhys factors, light, barriers and cross-sections. Cross-sections follow Alkauskas, Yan and Van de Walle (Phys. Rev. B 90, 075202), on each method's anharmonic curves. All take HSE06's electron–phonon coupling with the bands within 26 meV of the edge, uncorrected for the cell's charge, and a point charge's Sommerfeld factor at HSE06's harmonic mean mass. That analysis is by our own code. There is no spin–orbit coupling, dispersion term, vibrational entropy or narrowing of the gap by vibrations.", "lab_check": {"result": "This kind missed most of the marks that were set before it was compared with measurements. Only its levels passed. The figures are HSE06's, mostly for Si, Ge and GaN, and no gate oxide or silicon nitride was checked.", "levels": "Passed in HSE06 and DD-r²SCAN, and missed in the other two. 55 of 57 were found, and missed by 0.13 eV on average (10% of the gap), and by up to 0.67. DD-r²SCAN's missed by 0.13, HISS's by 0.18 and r²SCAN's by 0.28. Differences within a host missed by 0.14 eV, which is 90% of their mean size, though those over 0.2 eV had the right sign in 93% of pairs. The only three in oxides (Ga₂O₃ and ZnO) were all about 0.4 eV too shallow (34 to 71% of their depth). HSE06's gaps of GaN and AlN are 8% too narrow, and the other hybrids' 5 to 16% too wide. Oxides' gaps may be further off.", "relaxation_energies": "Missed. 20 were too large by 0.17 eV on average (53% of the measured mean), as an offset and not a factor, and the other hybrids' were larger still. In GaN about 0.07 eV of that comes from how the measured ones are defined. Changes within a host were good to 28%, and those over 0.1 eV had the right sign in 96% of pairs. Ten phonon energies were 37% too low, largely as they leave out the ions beyond the cell.", "light": "Missed. All 16 energies were too low, by 0.45 eV on average (17%; DD-r²SCAN's missed by 12% and HISS's by 11%) and by up to 1.3 in ZnO, though changes over 0.2 eV within a host all had the right sign. Ten widths in GaN were within 11% on average, but their order was unreliable.", "cross_sections": "Missed badly. 30 of 44 got a value. The 16 that release under three times their relaxation energy were off by a median factor of 10, and by up to 10⁵. The other 14 were off by a median factor of about 6,000, and by up to 10¹⁰ or more, nearly all too low, as were all 7 at attractive centres.", "barriers": "Missed. The cross-sections' own had a value for only 11, which missed by 0.02 eV on average, or as much as their size. Of the 16 classical barriers on the curves, 8 were under 0.1 eV, and the rest were 0.12 to 2.3 eV. So a high barrier or a small cross-section here doesn't show that the real capture is slow."}, "known_error": "A random sample, of 69 levels of 25 defects, was repeated in HSE06 in a cell about twice as large, at one k-point. In gaps over 2 eV the levels moved by 0.3% of the gap on average, the relaxation energies by 1.5% of their mean and the barriers by 5% of theirs. In narrower gaps those were 1.3%, 7% and 27%, the last mostly in a few cases. Cross-sections typically moved under twofold, but at worst by over 10⁵ (in Ge). By the later, fuller set of those repeats, about one in nine distances between the minima, and one in seven Huang–Rhys factors, moved by 10% or more. Searching 26 crossings in all coordinates changed their barriers by about 20% of their mean, and lowered 5 by over 0.1 eV. In a small cell, VASP's HSE06 repeated 172 sums of the two relaxation energies to 0.3% of their mean in the wider gaps, and to 0.5% in the narrower. In one more it ended in another electronic state, and was 55% higher. A barrier that rests on an extended curve is rough. Searching 61 defects again, with three times the random moves, found a lower state at 7 of their 183 stable charges (4%).", "definitions": "Q is the mass-weighted distance along the straight line from the higher charge's minimum (x = 0) to the lower's (x = 1). A charge's relaxation energy is its energy at the other's structure above its own minimum. Its phonon energy is from the cell's curvature along Q about that minimum, and its Huang–Rhys factor counts the phonons in its relaxation. A barrier on the curves is the least classical energy at which the two states meet, with the carrier at its band's edge. Tunnelling or a crossing off the line can make a real activation energy far lower, and a repulsive centre's field adds to it. Marcus's is (released − λ)²/4λ, for the mean relaxation energy λ, where the two are within twofold. A capture is inverted if it releases more than the final charge's relaxation energy. Light's energies are vertical ones, between the level and that band's edge. They're given where they lie in the gap and both charges keep the carrier on the defect, and don't show that it glows. A width is at half height, for a Gaussian. It takes one vibration along the line for all those in the cell, and so is narrower than they would give wherever soft and stiff ones both take part. A cross-section is for direct capture by many phonons alone, into one final structure, and is the coefficient over √(3kT/m), with the density-of-states mass. It leaves out capture through excited or hydrogen-like states, other vibrations, Auger capture and light, so a real one can be far larger. The carrier is taken to be in its band, though many oxides trap holes by themselves. A host's atom between the sites, with an empty site beside it, has sometimes just swung aside by about 1 Å, with its bonds whole. A small v is a vacancy.", "notes_with_values_in_HSE06_unless_they_name_another_method": ["Some of these results are doubtful; see the notes after them."], "band_gap_eV": {"HSE06": 5.77, "DD-r²SCAN": 6.95, "HISS": 6.62, "r²SCAN": 4.99}, "level_above_valence_band_eV": {"HSE06": 1.46, "DD-r²SCAN": 1.99, "HISS": 2.05, "r²SCAN": 0.71}, "distance_between_the_minima_u½Å": {"HSE06": 4.12, "DD-r²SCAN": 3.83, "HISS": 3.78, "r²SCAN": 4.06}, "longest_move_of_an_atom_Å": {"HSE06": 0.54, "DD-r²SCAN": 0.52, "HISS": 0.53, "r²SCAN": 0.53}, "part_of_each_relaxation_energy_from_ions_beyond_the_cell_eV": 0.21, "states": [{"charge": 2, "net_spin_μB": 0, "structure_in_HSE06": "One C lies on a 3-fold site of N, with 3 Si at 1.68 to 1.78 Å. A 3-fold site of N is empty, 2.72 Å from the C.", "relaxation_energy_eV": {"HSE06": 1.66, "DD-r²SCAN": 1.74, "HISS": 1.83, "r²SCAN": 1.42}, "phonon_energy_meV": {"HSE06": 28, "DD-r²SCAN": 30, "HISS": 30, "r²SCAN": 27}, "Huang_Rhys_factor": {"HSE06": 54.0, "DD-r²SCAN": 53.0, "HISS": 55.0, "r²SCAN": 46.0}}, {"charge": 1, "net_spin_μB": 1, "structure_in_HSE06": "One C lies on a 3-fold site of N, with 3 Si at 1.69 to 1.79 Å. A 3-fold site of N is empty, 2.71 Å from the C.", "relaxation_energy_eV": {"HSE06": 2.1, "DD-r²SCAN": 2.08, "HISS": 2.08, "r²SCAN": 2.05}, "phonon_energy_meV": {"HSE06": 33, "DD-r²SCAN": 36, "HISS": 37, "r²SCAN": 31}, "Huang_Rhys_factor": {"HSE06": 59.0, "DD-r²SCAN": 53.0, "HISS": 52.0, "r²SCAN": 61.0}}], "electron_capture": {"reaction": "C_N–v_N(+2) + e⁻ → C_N–v_N(+1)", "centre": "attractive", "energy_released_eV": {"HSE06": 4.31, "DD-r²SCAN": 4.96, "HISS": 4.57, "r²SCAN": 4.28}, "barrier_rests_on_an_extended_curve_in": "HSE06, DD-r²SCAN, HISS and r²SCAN", "Marcus's_barrier_eV": {"HSE06": 0.78, "DD-r²SCAN": 1.22, "HISS": 0.88, "r²SCAN": 0.94}, "emitted_light_eV": {"HSE06": 2.21, "DD-r²SCAN": 2.88, "HISS": 2.49, "r²SCAN": 2.23}, "its_width_at_0_K_eV": {"HSE06": 0.61, "DD-r²SCAN": 0.64, "HISS": 0.63, "r²SCAN": 0.63}, "absorbed_light_that_frees_the_carrier_eV": {"DD-r²SCAN": 6.7, "HISS": 6.4}, "doubts_on_the_cross_section": "With the coupling at C_N–v_N(+2) instead, HSE06 gives 1.8e-21 cm². An attractive centre often captures much faster through its hydrogen-like states.", "direct_multiphonon_cross_section_at_300_K_cm²": {"HSE06": 2.3e-20, "DD-r²SCAN": 4e-24, "HISS": 6.4e-22, "r²SCAN": 3e-20}, "its_range_among_the_hybrids_in_decades": 3.8, "in_HSE06": {"coupling_eV_per_u½Å": 0.024, "coupling_taken_at": "C_N–v_N(+1)", "Sommerfeld_factor_at_300_K": 29.0, "coefficient_at_300_K_cm³_per_s": 3.2e-13, "cross_section_cm²": {"150 K": 1.7e-21, "450 K": 2.8e-19}, "its_activation_energy_near_300_K_eV": 0.14}}, "hole_capture": {"reaction": "C_N–v_N(+1) + h⁺ → C_N–v_N(+2)", "centre": "repulsive", "energy_released_eV": {"HSE06": 1.46, "DD-r²SCAN": 1.99, "HISS": 2.05, "r²SCAN": 0.71}, "barrier_on_the_curves_eV": {"HSE06": 0.01, "DD-r²SCAN": 0.02, "HISS": 0.01}, "Marcus's_barrier_eV": {"HSE06": 0.02, "DD-r²SCAN": 0.0, "HISS": 0.0, "r²SCAN": 0.15}, "emitted_light_eV": {"DD-r²SCAN": 0.25, "HISS": 0.22}, "absorbed_light_that_frees_the_carrier_eV": {"HSE06": 3.56, "DD-r²SCAN": 4.07, "HISS": 4.13, "r²SCAN": 2.76}, "direct_multiphonon_cross_section_at_300_K_cm²": {"HSE06": 4.9e-18, "DD-r²SCAN": 4.1e-18, "HISS": 4.3e-18, "r²SCAN": 3.5e-20}, "its_range_among_the_hybrids_in_decades": 0.1, "in_HSE06": {"coupling_eV_per_u½Å": 0.032, "coupling_taken_at": "C_N–v_N(+2)", "Sommerfeld_factor_at_300_K": 0.00019, "coefficient_at_300_K_cm³_per_s": 5.7e-11, "cross_section_cm²": {"150 K": 4e-19, "450 K": 1.5e-17}, "its_activation_energy_near_300_K_eV": 0.08}}, "agreement_between_methods": {"the_level_lies": {"in the gap's lower half": "HSE06, DD-r²SCAN, HISS and r²SCAN"}, "the_lower_barrier_on_the_curves_is": {"the hole's": "HSE06, DD-r²SCAN, HISS and r²SCAN"}, "the_electron's_capture_is": {"inverted": "HSE06, DD-r²SCAN, HISS and r²SCAN"}, "the_hole's_capture_is": {"not inverted": "HSE06 and r²SCAN", "inverted": "DD-r²SCAN and HISS"}, "range_of_λ_among_the_hybrids_as_percent_of_its_mean": 4}, "atoms_in_HSE06": {"orbital_that_takes_the_carrier": "By Löwdin's projections at x = 0.4 and one k-point, which can make like atoms differ, it has 28% on Si4 (mostly p), 28% on Si5 (mostly p) and 6% on N1 (mostly p), and 3% on the half of the atoms that is furthest from the defect.", "bonds_and_near_distances_that_change_most_Å_from_+2_to_+1": ["Si5–Si4 4.177 → 3.266", "Si1–Si5 4.117 → 3.575", "Si1–Si4 4.089 → 3.565", "Si5–N2 1.653 → 1.703", "Si4–N1 1.662 → 1.709", "Si4–N6 1.657 → 1.699", "Si4–N5 1.657 → 1.699", "Si5–N4 1.660 → 1.698", "Si5–N3 1.660 → 1.698"], "shortest_distances_between_a_vacancy's_neighbours_Å": ["Si–Si 4.18 → 3.27 (3.00 in the perfect crystal)", "Si–Si 4.09 → 3.57 (3.00 in the perfect crystal)", "Si–Si 4.12 → 3.57 (3.00 in the perfect crystal)"], "columns": "atom | place at x = 0, in Å from the defect's middle | move to x = 1, in Å | moments at x = 0 and 1, in μB | Bader charges likewise", "nearest_atoms": ["C1 | 0.70 -1.16 0.00 | 0.00 0.01 0.00 | 0.00 0.07 | -2.82 -2.80", "Si1 | -0.98 -1.16 0.00 | 0.00 0.11 0.00 | 0.00 0.03 | 2.96 2.94", "Si2 | 1.54 -1.70 -1.48 | 0.00 0.01 0.00 | 0.00 0.01 | 3.14 3.14", "Si3 | 1.54 -1.70 1.48 | 0.00 0.01 0.00 | 0.00 0.01 | 3.14 3.14", "Si4 | 1.48 2.11 0.00 | -0.45 -0.21 0.00 | 0.00 0.22 | 3.09 2.73", "Si5 | -2.66 2.60 0.00 | 0.46 -0.28 0.00 | 0.00 0.28 | 3.09 2.68", "N1 | 0.73 3.59 0.00 | -0.03 -0.02 0.00 | 0.00 0.07 | -2.37 -2.37", "N2 | -3.55 1.21 0.00 | 0.08 -0.03 0.00 | 0.00 0.04 | -2.37 -2.37", "N3 | -2.18 3.21 1.47 | 0.05 -0.03 -0.01 | 0.00 0.04 | -2.38 -2.38", "N4 | -2.18 3.21 -1.47 | 0.05 -0.03 0.01 | 0.00 0.04 | -2.38 -2.38", "N5 | 1.84 1.46 1.48 | -0.07 -0.03 -0.02 | 0.00 0.01 | -2.39 -2.38", "N6 | 1.84 1.46 -1.48 | -0.07 -0.03 0.02 | 0.00 0.01 | -2.39 -2.38"]}, "curves_in_HSE06": {"columns": "x | Q in u½Å | the cell's energy in eV above its own minimum, of C_N–v_N(+2) | of C_N–v_N(+1). Brackets mark a point that the curve leaves out, as one charge's electrons are changing their state there or before it, and a dash one that wasn't obtained.", "points": ["-1.19 | -4.91 | 2.621 | –", "-0.90 | -3.72 | 1.425 | –", "-0.61 | -2.52 | 0.619 | –", "-0.30 | -1.25 | 0.145 | (2.230)", "0.00 | 0.00 | 0.000 | 1.896", "0.20 | 0.82 | 0.061 | 1.299", "0.40 | 1.65 | 0.244 | 0.773", "0.60 | 2.47 | 0.546 | 0.359", "0.80 | 3.30 | 0.959 | 0.093", "1.00 | 4.12 | 1.458 | 0.000", "1.25 | 5.14 | 2.112 | 0.132", "1.55 | 6.37 | (2.659) | 0.461", "2.10 | 8.66 | – | 2.318"]}, "host_crystal": {"primitive_cell_Å": ["0.0000 0.0000 -2.9061", "3.8027 -6.5865 0.0000", "-7.6055 0.0000 0.0000"], "supercell_matrix": [[0, 2, 1], [0, 1, -1], [-4, -1, 0]], "nearest_image_Å": 13.2, "means_over_directions_in_r²SCAN": {"optical_permittivity": 4.02, "static_permittivity": 7.75, "mean_longitudinal_optical_phonon_meV": 130}, "masses_of_one_band_and_valley_in_HSE06": {"electron": {"density_of_states": 0.71, "harmonic_mean": 0.47}, "hole": {"density_of_states": 1.0, "harmonic_mean": 0.96}}}, "notes_on_the_results": {"notes_with_values_in_HSE06_unless_they_name_another_method": ["This C_N–v_N(+1) lies 0.27 eV above the lowest that was found at that charge, which lies on site 2 of N's 2 kinds (3 Si at a mean 1.74 Å in the crystal) and site 2 of N's 2 kinds (3 Si at a mean 1.74 Å in the crystal). The level between the two charges' lowest states, which needs a change of site, is at 1.19 eV from the valence band's edge.", "C_N–v_N(+1) is never the lowest charge (a negative U), by at least 0.08 eV: +2 and 0 are equal at 1.11 eV from the valence band's edge, though their lowest states and its own aren't all on one kind of site."]}, "run_times": ["HSE06 relaxation and search for lower electronic states in our DFT code, 4 runs (167 atoms): 15 to 22 s each on one H100.", "HSE06 in our DFT code: both charges' relaxations, the points of both curves, and the searches for lower electronic states (167 atoms): 119 s on one H100.", "HSE06 relaxation of the perfect supercell, and band edges in the primitive cell, in our DFT code (168 atoms): 27 s on one H200.", "HSE06 electron–phonon couplings with the band edges in our DFT code (167 atoms): 97 s on one H100.", "DD-r²SCAN in our DFT code: both charges' relaxations, the points of both curves, and the searches for lower electronic states (167 atoms): 157 s on one H100.", "DD-r²SCAN relaxation of the perfect supercell, and band edges in the primitive cell, in our DFT code (168 atoms): 17 s on one H200.", "HISS in our DFT code: both charges' relaxations, the points of both curves, and the searches for lower electronic states (167 atoms): 160 s on one H100.", "HISS relaxation of the perfect supercell, and band edges in the primitive cell, in our DFT code (168 atoms): 37 s on one H200.", "r²SCAN in our DFT code: both charges' relaxations, the points of both curves, and the searches for lower electronic states (167 atoms): 493 s on 32 vCPUs (AMD EPYC 9755).", "r²SCAN relaxation of the perfect supercell, and band edges in the primitive cell, in our DFT code (168 atoms): 12 s on 32 vCPUs (AMD EPYC)."]}